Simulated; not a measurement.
{"formula": "Ba2ZnSbP", "space_group": "P2_1/m", "property": "Seebeck coefficient against doping and temperature", "of": {"carriers": "holes"}, "method": {"name": "Boltzmann equation at a constant relaxation time, on r²SCAN's bands with spin–orbit coupling and without rVV10", "program": "The DFT code and BoltzTraP2 26.3.1", "known_error": "In our tests on 18 doped crystals with gaps under 1 eV in r²SCAN, it missed 76 measured coefficients by 24 μV/K in the median, and nine in ten by under 100. Our checks add no k-points between the lines that a note describes, so a value can occasionally be off by several times what they show, above all where many bands cross near an edge, as in a supercell."}, "notes": ["The undoped values hang on the gap, and the coefficient above all on the assumption that electrons and holes have the same relaxation time. At 300 K they hold only for a perfect crystal, since a real one's defects can outnumber so few carriers.", "Each mass is that of one parabolic band with as many holes and the same conductivity or Seebeck coefficient. Those are of the holes alone, and count the undoped crystal's own among them. The Seebeck mass is null where no such band was found.", "While one sign of carrier conducts, the coefficient depends on how the relaxation time changes with energy, and not on its length. The second set of values has scattering in proportion to the density of states, which in doped crystals missed measurements by more, nearly always falling short, and sometimes had the wrong sign.", "The highest power factor is sought among the dopings of 10¹⁷ to 10²¹ per cm³ that give the coefficient the carriers' own sign, and leave the Fermi level within 0.5 eV of the gap.", "Doping only moves the Fermi level in the static crystal's bands, which is crude at 10²¹ per cm³. Phonon drag and polarons are left out, and whether the crystal can be so doped or so heated isn't calculated.", "The remaining notes are on the crystal's structure and ground state.", "Without spin–orbit coupling, a narrow gap in r²SCAN+rVV10 of a compound of Sb, Te, Hg or Tl can be too wide as well as too narrow."], "caution": "Some of these results are doubtful; see the notes after them.", "values": {"net_doping_per_cm3": [1e+18, 1e+19, 1e+20, 1e+21], "seebeck_coefficient_microvolt_per_K": {"300 K": [389, 203, 75, -11], "600 K": [478, 298, 129, 2], "900 K": [201, 323, 167, 25]}, "seebeck_coefficient_with_scattering_by_density_of_states_microvolt_per_K": {"300 K": [329, 145, 28, -44], "600 K": [419, 229, 72, -53], "900 K": [349, 278, 108, -39]}, "seebeck_coefficient_by_axis_microvolt_per_K": {"best conducting": {"300 K": [390, 204, 76, -10], "600 K": [485, 300, 131, -2], "900 K": [284, 334, 168, 19]}, "second": {"300 K": [391, 205, 76, -37], "600 K": [474, 301, 131, -4], "900 K": [95, 316, 168, 29]}, "third": {"300 K": [370, 182, 38, 88], "600 K": [356, 256, 81, 133], "900 K": [-271, 136, 135, 159]}}, "conductivity_over_relaxation_time_1e18_per_ohm_m_s": {"300 K": [0.11, 1.0, 8.5, 29], "600 K": [0.093, 0.89, 7.7, 28], "900 K": [0.29, 0.8, 6.6, 26]}, "conductivity_over_relaxation_time_by_axis_1e18_per_ohm_m_s": {"best conducting": {"300 K": [0.25, 2.4, 20, 73], "600 K": [0.22, 2.1, 19, 70], "900 K": [0.63, 1.9, 16, 64]}, "second": {"300 K": [0.049, 0.48, 4.1, 11], "600 K": [0.044, 0.42, 3.7, 12], "900 K": [0.15, 0.39, 3.2, 12]}, "third": {"300 K": [0.016, 0.15, 0.85, 1.8], "600 K": [0.012, 0.1, 0.68, 2.2], "900 K": [0.076, 0.092, 0.54, 2.5]}}, "undoped_seebeck_coefficient_microvolt_per_K": {"300 K": 410, "600 K": 204, "900 K": 128}, "undoped_seebeck_coefficient_with_scattering_by_density_of_states_microvolt_per_K": {"300 K": 1009, "600 K": 516, "900 K": 348}, "undoped_seebeck_coefficient_by_axis_microvolt_per_K": {"best conducting": {"300 K": 712, "600 K": 360, "900 K": 231}, "second": {"300 K": -73, "600 K": -40, "900 K": -28}, "third": {"300 K": -440, "600 K": -328, "900 K": -287}}, "undoped_conductivity_over_relaxation_time_1e18_per_ohm_m_s": {"300 K": 1.5e-05, "600 K": 0.019, "900 K": 0.26}, "undoped_conductivity_over_relaxation_time_by_axis_1e18_per_ohm_m_s": {"best conducting": {"300 K": 3e-05, "600 K": 0.04, "900 K": 0.55}, "second": {"300 K": 8.3e-06, "600 K": 0.011, "900 K": 0.15}, "third": {"300 K": 5.8e-06, "600 K": 0.0068, "900 K": 0.083}}, "undoped_carriers_of_each_sign_per_cm3": {"300 K": 96000000000000.0, "600 K": 1.5e+17, "900 K": 2.4e+18}, "fermi_level_below_the_valence_band_top_eV": {"300 K": [-0.05, 0.02, 0.15, 0.49], "600 K": [-0.16, -0.04, 0.12, 0.46], "900 K": [-0.22, -0.12, 0.08, 0.42]}, "conductivity_mass_in_electron_masses": {"300 K": [0.27, 0.28, 0.33, 0.98], "600 K": [0.31, 0.32, 0.37, 1.0], "900 K": [0.37, 0.38, 0.43, 1.1]}, "seebeck_mass_in_electron_masses": {"300 K": [0.44, 0.46, 0.56, null], "600 K": [0.5, 0.5, 0.53, null], "900 K": [0.51, 0.51, 0.52, 0.27]}, "highest_power_factor_over_relaxation_time_1e10_W_per_m_K2_s": {"300 K": 4.9, "600 K": 13, "900 K": 18}, "doping_at_that_power_factor_per_cm3": {"300 K": 4e+19, "600 K": 8e+19, "900 K": 1e+20}, "seebeck_coefficient_at_that_power_factor_microvolt_per_K": {"300 K": 111, "600 K": 146, "900 K": 167}, "gap_of_these_bands_eV": 0.64}, "structure": {"cell": {"a": 7.73, "b": 4.583, "c": 9.902, "beta": 106.8}, "sites": [["Ba", "2e", 0.1944, 0.25, 0.396], ["Ba", "2e", 0.2333, 0.25, 0.9665], ["Zn", "2e", 0.5196, 0.25, 0.7391], ["Sb", "2e", 0.6732, 0.25, 0.3034], ["P", "2e", 0.8245, 0.25, 0.8259]], "relaxed_in": "r²SCAN+rVV10", "starting_structure": "a calculated one from the Alexandria database"}, "ground_state": {"method": "r²SCAN+rVV10", "program": "dft", "energy_above_hull_meV_per_atom": 8, "magnetic_order": "none"}, "notes_on_the_results": {"notes": ["The undoped crystal's own electrons and holes change the coefficient by 10 μV/K or more up to 10¹⁸ per cm³ at 600 K and up to 10¹⁹ at 900 K, and the second set's often at heavier doping and lower temperature too. Those values hang on the gap, and on giving electrons and holes the same relaxation time. r²SCAN usually makes a gap too narrow. HSE06 gives these bands a gap of 0.92 eV.", "The bands have a gap of 0.64 eV, against a gap of 0.66 eV without spin–orbit coupling.", "Within 0.3 eV of their top, the valence bands have maxima at Γ (one valley).", "The sums count the calculated bands' states within 1.2 eV of the band edges, with BoltzTraP2's limit on the Fermi function's argument (fd._FD_XMAX) set to 60. For the second set, our script finds the mean squared velocity at each energy in bins of 0.005 meV, on up to eight randomly shifted k-meshes.", "BoltzTraP2 interpolated the bands from 776 k-points that symmetry leaves distinct, and misses further points near the edges by about 1 meV. The crystal's lattice planes lie up to 9.5 Å apart, so each k-point near a band edge was put on a line of 12 across the zone, at right angles to those planes. As a check, the sums were repeated with lines of half as many, and with a Fourier series that is smoother from one line to the next, each time with other random shifts. That changes the given tables of Seebeck coefficients and conductivities by 3% or less, with a coefficient's size taken as at least 86 μV/K and at most 500.", "The values without an axis are for grains of all orientations side by side. In so low a symmetry the axes are the conductivity's principal ones, which are found anew at each doping and temperature. It can conduct under 5% as well along the third as it does at best, so the coefficient there is of little use, and a few carriers of the other sign can set it."]}, "run_times": {"this_property": ["r²SCAN single point, 2 runs (10 atoms): 10 s (32 k-points) and 22 s (120 k-points) on 4 vCPUs (AMD EPYC).", "r²SCAN single point with band energies (10 atoms, 72 k-points, bands at 119 k-points): 21 s on 16 vCPUs (AMD EPYC).", "r²SCAN single point with band energies, 2 runs (10 atoms, 72 k-points): 18 s (bands at 20 k-points) and 21 s (bands at 15 k-points) on 4 vCPUs (AMD EPYC).", "r²SCAN+SOC single point with band energies, 3 runs (10 atoms, 60 k-points): from 17 s (bands at 39 k-points) to 66 s (bands at 143 k-points) on 16 vCPUs, summing to 1.9 min.", "r²SCAN+SOC single point with band energies, 2 runs (10 atoms, 60 k-points, bands at 224 k-points): 97 s to 2.2 min each on 16 vCPUs (Intel Xeon).", "BoltzTraP2, band interpolation and Boltzmann transport, 3 runs (10 atoms, 9 bands): from 11 s (776 irreducible k-points) to 13 s (662 irreducible k-points) on 4 vCPUs (AMD EPYC), summing to 36 s.", "BoltzTraP2, band interpolation and search for valleys (10 atoms, 9 bands, 334 irreducible k-points): 4 s on 4 vCPUs (AMD EPYC).", "Together these used 1.8 vCPU-hours."]}}